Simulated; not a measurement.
{"formula": "CaYAgIn", "space_group": "F-43m", "property": "optical response and colour of a metal", "method": {"name": "r²SCAN", "program": "dft", "known_error": "In our tests on 21 metals, its reflectance near 633 nm missed the measured one by 4 percentage points in the median, but by 19 to 28 in copper, TiN and AuAl₂, and in an earlier test by 38 in VN."}, "notes": ["The spectrum is that of independent particles, without local fields or spin–orbit coupling. The free electrons' damping isn't calculated, but taken as 0.1 eV. The transitions between bands are smeared by 0.1 eV, and their lifetimes, which would smooth peaks and dips, are left out.", "A reflectance is a flat surface's at normal incidence, and the colour is that of its mirror reflection in daylight. They and ε are means over polarisations. The film is free-standing and has that mean ε, and the sunlight is AM1.5G. The sphere is far smaller than the wavelength, and a value for a range is a mean over photon energy.", "r²SCAN puts the filled d bands of Ag too high, so any transitions from them begin too low, in a true metal by some tenths of an eV.", "The lowest plasmon is taken as the first energy at which ε₁ rises through zero with an ε₂ under 2, or under 5 if that zero is sharp. The strongest peak of energy loss can lie far higher. Over 8 eV ε₁ often grazes zero, so the plasmon can be many eV wide, and another zero could have counted. Its energy hasn't been tested against measurement."], "structure": {"cell": {"a": 7.447}, "sites": [["Ca", "4a", 0, 0, 0], ["Y", "4b", 0.5, 0.5, 0.5], ["Ag", "4c", 0.25, 0.25, 0.25], ["In", "4d", 0.75, 0.75, 0.75]], "relaxed_in": "r²SCAN", "starting_structure": "a calculated one from the Alexandria database"}, "values": {"unscreened_plasma_energy_of_free_electrons_eV": 4.37, "lowest_plasmon_eV": 10.9, "interband_onset_eV": null, "reflectance_percent": {"450 nm": 46, "550 nm": 43, "633 nm": 46, "650 nm": 45}, "permittivity_at_633_nm": {"ε1": 1.2, "ε2": 14}, "interband_ε2": {"0.5 eV": 52, "0.75 eV": 28, "1 eV": 21, "1.25 eV": 11, "1.5 eV": 7.4, "2 eV": 13, "3 eV": 12, "5 eV": 5.5}, "colour_CIELAB": {"L*": 72, "a*": 1, "b*": -2, "C*": 3}, "sunlight_absorbed_by_an_opaque_piece_percent": 46, "daylight_through_a_10_nm_film_percent": 34, "absorption_of_a_small_sphere_in_water_um2_per_um3": {"400 to 700 nm": 19, "700 to 1350 nm": 11}, "mean_interband_ε2_from_800_to_2500_nm": 21}, "ground_state": {"method": "r²SCAN", "program": "dft", "energy_above_hull_meV_per_atom": 7, "magnetic_order": "none"}, "notes_on_the_results": {"notes": ["The mean ε₁ first rises through zero at 1.58 eV, but with an ε₂ of 8.2 that is too damped to count as a plasmon. The lowest zero that is sharp, or has little loss, is the plasmon at 10.90 eV.", "Up to 8 eV, the mean ε₂ of the transitions between bands has local peaks of 58 at 0.4 eV and 13 at 2.0 eV. It is already over 1 at 0.3 eV, the lowest energy that is looked at, so no onset is given. A clear window, in which it stays under 1 just above the plasmon, is looked for only where the plasmon lies under 5 eV.", "Between 0.5 and 5 eV, a small sphere of it in water absorbs with its most prominent peak at 1.51 eV, where its cross-section for each volume is 20 μm² per μm³ and ε is −2.5 + 7.9i. By 5 eV that cross-section has risen further, to 81. The sphere's plasmon needs ε₁ near −3.5 and a small ε₂."]}, "run_times": {"this_property": ["r²SCAN single point with independent-particle optics (4 atoms, 8×8×8 k-mesh, 67 bands, k·p interpolation between the k-points): 25 s on 4 vCPUs (AMD EPYC)."]}}